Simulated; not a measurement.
{"formula": "Sr2Ag2In", "space_group": "C2/c", "property": "relaxed structure and formation energy", "method": {"name": "r²SCAN", "program": "dft", "known_error": "On alloys and other crystals with few anions or none in our tests, it missed measured formation enthalpies by 0.05 eV per atom and volumes by 1.5% on average. Its competing phases and elements may have used any of our builds. Put on one zero, their energies agreed within 0.13 meV per atom in nine of ten, but about one magnetic run in fifty ended in another state."}, "notes": ["A learned potential took the relaxation's first steps, and DFT finished it. No distortion of lower symmetry was looked for, except any that an order of spins or orbitals brings, so the crystal may be unstable against one.", "The hull is built from a list of measured and predicted phases of these elements, in the same method. Most of those were relaxed by a learned potential and then loosely by DFT, which in a few left the potential's cell as it was.", "In our tests the cohesive energies of 22 transition metals missed by 0.4 eV per atom on average, and a compound carries its elements' errors in proportion.", "The states at the Fermi level are averaged over about 0.1 eV.", "The formation energy is relative to fcc Sr (ferromagnetic in r²SCAN, unlike the real metal; the moments lower that metal by about 8 meV per Sr atom), fcc Ag and tetragonal In."], "caution": "Some of these results are doubtful; see the notes after them.", "values": {"formation_energy_eV_per_atom": -0.397, "energy_above_hull_meV_per_atom": 1, "cohesive_energy_eV_per_atom": 2.74, "band_gap_eV": 0.0, "states_at_fermi_level_per_eV_per_atom": 0.62, "unenhanced_sommerfeld_coefficient_mJ_per_K2_per_mol_of_atoms": 1.47, "density_g_per_cm3": 5.93, "volume_Å3_per_atom": 28.33, "magnetic_order": "none", "dimensions_of_bonding": 3, "is_polar": false, "nearest_neighbours_Å": {"Ag–Ag": 2.85, "Ag–In": 2.93, "Sr–Ag": 3.29}, "neighbours": {"Sr": "6 Ag at 3.29 to 3.43 Å, 4 In at 3.60 to 3.75 Å and 5 Sr at 3.93 to 4.04 Å", "Ag": "2 Ag at 2.85 and 3.32 Å, 2 In at 2.93 and 2.95 Å and 6 Sr at 3.29 to 3.43 Å", "In": "4 Ag (2 at 2.93 and 2 at 2.95 Å) and 8 Sr at 3.60 to 3.75 Å [distorted icosahedron]"}, "lowest_mixture_of_other_formulas": [{"formula": "SrAg2", "space_group": "Imma", "share_of_atoms": 0.6, "formation_energy_eV_per_atom": -0.287, "structure_is_from": "the Materials Project"}, {"formula": "SrIn", "space_group": "Fdd2", "share_of_atoms": 0.4, "formation_energy_eV_per_atom": -0.564, "structure_is_from": "the Materials Project"}], "energy_above_that_mixture_meV_per_atom": 1}, "structure": {"cell": {"a": 10.689, "b": 6.164, "c": 8.856, "beta": 103.8}, "sites": [["Sr", "8f", 0.1494, 0.1445, 0.1492], ["Ag", "8f", 0.134, 0.3657, 0.4956], ["In", "4e", 0, 0.659, 0.25]], "relaxed_in": "r²SCAN", "before_relaxation": {"source": "a guess, made by putting other elements into another crystal's structure, and relaxing or resizing it with learned potentials", "space_group": "C2/c", "cell": {"a": 10.802, "b": 6.19, "c": 8.782, "beta": 104.16}, "sites": [["Sr", "8f", 0.1491, 0.146, 0.1486], ["Ag", "8f", 0.1345, 0.3634, 0.4973], ["In", "4e", 0, 0.6544, 0.25]]}}, "notes_on_the_results": {"notes": ["Learned potentials relaxed some other structures of this formula and put them higher, and DFT didn't calculate them, so one may still be lower. The nearest is in space group C2/m, and is estimated to lie about 40 meV per atom higher.", "The relaxed crystal is itself among the listed phases, one built by analogy with a form of Li₂Sr₂In.", "No lower state came from starting with parallel spins."]}, "run_times": {"relaxation_and_ground_state": ["The learned potential PET-MAD, first guess at the structure, which DFT may not use (10 atoms): 16 s on 4 vCPUs (AMD EPYC).", "r²SCAN single point, 2 runs (10 atoms): 8 s (120 k-points, light settings) and 11 s (30 k-points, spin-polarised) on 4 vCPUs (AMD EPYC).", "r²SCAN single point, 3 runs (10 atoms): from 9 s (120 k-points, spin-polarised, light settings) to 14 s (320 k-points) on 16 vCPUs (AMD EPYC), summing to 33 s.", "r²SCAN relaxation (10 atoms, 144 k-points, 5 steps): 18 s on 16 vCPUs (AMD EPYC).", "r²SCAN single point with band energies (10 atoms, 192 k-points, bands at 232 k-points): 26 s on 16 vCPUs (AMD EPYC).", "Together these used 23 vCPU-minutes."]}}